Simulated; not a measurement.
{"formula": "GePoO4", "space_group": "I4_1/amd", "property": "orbital make-up of the electronic states", "method": {"name": "r²SCAN, with Löwdin's projections of the states", "program": "our DFT code", "known_error": "In our tests on 61 crystals, our DFT code and VASP agreed within 0.05 eV on a centre and 1 point on a share nine times in ten, but another choice of orbitals often changes a share by 10 to 60% of itself, and typically moves a centre by 0.1 eV, or by 0.3 for an early metal's d and 0.7 for a metal's p."}, "notes": ["Our DFT code projects the states on free atoms' orbitals, made orthogonal by Löwdin's method, and our own script averages over energy, so counts and shares are approximate.", "A shell's centre is the mean energy of the middle 80% of its filled states, over all its element's atoms, and its marks are the means around their 10% and 90% points. Its count includes its share of the bonds, so a formally empty shell has one too.", "What a shell has below the lowest energy that is counted, as in the 2s bands of N, O and F, is left out, so its count can be short.", "Energies are from the valence-band top, and states are counted down to −12 eV, or −17 for Ge 4s. A shell may have gaps between its marks, so its centre is a mean and needn't be a level. Weight in a distant band can pull a mark far out, and the centre too.", "The shares of the highest filled and the lowest empty state are means over any states that are degenerate with them. Those within 0.3 eV can differ, since a flatter band nearby can outweigh that state.", "The rest of the states lies in shells that aren't named, such as most elements' outer s, or in no orbital, as between the atoms.", "These states are calculated without spin–orbit coupling, which would split Po 6p.", "The remaining notes are on the crystal's structure and ground state.", "Nearly all the compounds of Po from which the hull is built are copies of like elements' compounds, so a missing competing phase is likelier than usual.", "Without spin–orbit coupling, the gap in r²SCAN of a compound of Pb, Bi or Po can be far wider than the real one, as it is in PbTe and Bi₂Te₃.", "With spin–orbit coupling a gap in r²SCAN is usually too narrow, so it needn't be nearer the real one than the gap without."], "structure": {"origin_choice": 2, "cell": {"a": 7.043, "c": 6.44}, "sites": [["Ge", "4a", 0, 0.75, 0.125], ["Po", "4b", 0, 0.25, 0.375], ["O", "16h", 0, 0.0681, 0.6888]], "relaxed_in": "r²SCAN", "starting_structure": "a guess, made by putting other elements into another crystal's structure, with its cell estimated from like compounds, by learned potentials and a fit to DFT's volumes"}, "values": {"filled_shells": {"Ge 4s": {"electrons_per_atom": 0.5, "centre_eV": -7.19, "lower_mark_eV": -9.4, "upper_mark_eV": -4.5}, "Ge 4p": {"electrons_per_atom": 0.9, "centre_eV": -4.16, "lower_mark_eV": -5.9, "upper_mark_eV": -2.5}, "Po 6p": {"electrons_per_atom": 1.5, "centre_eV": -4.87, "lower_mark_eV": -7.0, "upper_mark_eV": -2.6}, "O 2p": {"electrons_per_atom": 5.0, "centre_eV": -2.64, "lower_mark_eV": -6.0, "upper_mark_eV": -1.0}}, "shares_within_0.3_eV_of_the_valence_band_top_percent": {"O 2p": 80, "Po 6p": 1, "Ge 4p": 1, "the rest": 19}, "shares_within_0.3_eV_of_the_conduction_band_bottom_percent": {"Po 6p": 56, "O 2p": 14, "Ge 4s": 9, "Ge 4p": 3, "the rest": 18}, "shares_of_the_highest_filled_state_percent": {"O 2p": 81, "the rest": 19}, "shares_of_the_lowest_empty_state_percent": {"Po 6p": 66, "O 2p": 15, "Ge 4s": 5, "the rest": 14}}, "ground_state": {"method": "r²SCAN", "program": "our DFT code", "energy_above_hull_meV_per_atom": 36, "magnetic_order": "none"}, "notes_on_the_results": {"notes": ["The remaining notes are on the crystal's structure and ground state.", "Another structure of this formula, one built by analogy with a form of ThGeO₄, in space group I4_1/a, lies 22 meV per atom below the crystal."]}, "run_times": {"this_property": ["Our DFT code, r²SCAN single point with density of states (12 atoms, 6×6×6 k-mesh, 12×12×12 k-mesh for the density of states): 23 s on 16 vCPUs (Intel Xeon)."]}}